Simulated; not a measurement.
{"fragment": "Al(N(CH3)2)2(dmap)", "formula": "AlC9H24N3O", "abbreviations": {"dmap": "1-dimethylamino-2-propoxide, C5H12NO"}, "face": "NiAl(100)", "about": "Part of a network of reactions for the thermal atomic layer deposition of NiAl on itself. The slab was cut from the crystal at rev-vdW-DF2's lattice (a = 2.881 Å), and is 8.6 Å thick, with its lowest 57% of atoms held and Al outermost. In rev-vdW-DF2 its surface energy is 26% above that of the lowest face that was tried, (110), at chemical potentials midway between those of the film's equilibria with its two neighbouring solids. In rev-vdW-DF2's tests of this slab with Cl, CO and an adatom, a finer k-mesh than the energies' moved an energy of adsorption by up to 0.02 eV (1.4%), a wider cell (where the site was the same) by 0.007 eV (0.4%), and more held layers by 0.03 eV (1.9%), where the percentages are of those energies' mean size.", "method": "Plane-wave PAW DFT. rev-vdW-DF2 made the structures and vibrations, from starts that learned potentials proposed, and r²SCAN+rVV10, optB88-vdW and RPBE are single points on those structures. optB88-vdW is close kin to rev-vdW-DF2, so their agreement shows little, and RPBE has no dispersion, so it binds large fragments too weakly. A star marks what is adsorbed. Each fragment is alone in its cell on a clean face, where a film that grows is crowded and rough. Energies are electronic, with no zero-point energy unless they say so. The slab is Al72Ni54, with its lowest 72 atoms held, in a cell of 1.49 nm² by 27.5 Å, with a dipole correction. Its k-mesh is 2×2 shifted for structures and 3×3 shifted for energies, which are extrapolated from a Gaussian smearing of 0.2 eV. Each energy had a search for lower electronic states. rev-vdW-DF2's also tested for a magnet, and the other methods have spin only where it found one. Free molecules and solids were relaxed in rev-vdW-DF2 too, in cells and meshes of their own, and each method has one cutoff for them and the slab. Atoms count as bonded within 1.22 times the sum of their covalent radii plus 0.1 Å, and hollows of different stacking aren't told apart. Wavenumbers are with the slab held still, so by the reduced mass the stretch of a bond to one of its atoms is too low, by up to about half where that atom is much the lighter.", "search": "The learned potential PET-MAD relaxed 112 starts, which were made by docking it at random sites. It then tried 96 changes to the lowest. Another learned potential relaxed 144 more starts. DFT relaxed 4 of the proposed structures.", "known_errors": ["Against 9 binding energies of H, O and small molecules on Ru, Rh and Ir, derived from measurements, the mean absolute error was 0.33 eV (29% of the mean size) in rev-vdW-DF2, 0.49 (43%) in r²SCAN+rVV10, 0.33 (29%) in optB88-vdW and 0.29 (25%) in RPBE. In rev-vdW-DF2, all of them were too strong. RPBE's error is mostly that of NH₃ and two alkanes, which it binds too weakly or not at all. In rev-vdW-DF2, 7 differences between them of over 0.2 eV (0.61 on average) were 25% off, and 100% had the right sign. So rev-vdW-DF2 missed our pass mark (0.2 eV and 25%, with differences under 50% off and 85% right in sign). Trends between faces are barely tested. No measured case had a halogen, a precursor or a large ligand, or was on Mo or a compound.", "In all 26 whole reactions that were checked against tabulated enthalpies (of metal halides, carbonyls and RuO₄), all four methods put the way from the gaseous precursor to the film too far uphill, by a mean 1.6 to 1.9 eV a molecule (47% to 57% of the mean size). Their spread doesn't show this error, and how it's shared among the steps is unknown.", "A random 75 early fragments were searched again, about three times as hard and from another seed. In rev-vdW-DF2 that found a state over 0.1 eV lower (3% of a mean formation energy) in 6 of them, by at most 0.8 eV. The larger ones among them had had about 50 to 65 starts on PET-MAD, where later ones have 112."], "first_starts_that_became_something_else_on_PET-MAD": {"Al(N(CH3)2)(dmap)* + N(CH3)2*": 7}, "adsorption_energy_eV": {"reaction": "Al(N(CH3)2)2(dmap)(g) → Al(N(CH3)2)2(dmap)*", "rev-vdW-DF2": -3.32, "r²SCAN+rVV10": -3.55, "optB88-vdW": -3.47, "RPBE": -1.2, "range": "2.35 eV, 81% of their mean size (0.23 eV without RPBE)", "signs": "agree"}, "formation_energy_eV": {"reaction": "Al(solid) + 9 CH4(g) + H2O(g) + 3 NH3(g) → Al(N(CH3)2)2(dmap)* + 11.5 H2(g)", "rev-vdW-DF2": 3.0, "r²SCAN+rVV10": 3.74, "optB88-vdW": 2.42, "RPBE": 7.71, "range": "5.29 eV, 125% of their mean size (1.32 eV without RPBE)", "signs": "agree"}, "desorption": {"about": "Whole, by detailed balance with an ideal gas, assuming that every collision sticks with no barrier, on 15 sites a nm². It may react sooner. The adsorbate's atoms vibrate harmonically on a rigid slab, with imaginary modes and those under 50 cm⁻¹ raised to that, which understates the entropy of what is loosely bound.", "°C": [200, 300, 400], "rev-vdW-DF2_zero_point_change_on_adsorbing_eV": 0.03, "free_energy_of_adsorption_at_10_Pa_eV": {"rev-vdW-DF2": [-1.66, -1.32, -0.99], "r²SCAN+rVV10": [-1.89, -1.55, -1.22], "optB88-vdW": [-1.82, -1.48, -1.15], "RPBE": [0.46, 0.79, 1.13]}, "log10_rate_constant_per_s": {"rev-vdW-DF2": [-13.9, -7.9, -3.7], "r²SCAN+rVV10": [-16.4, -10.0, -5.5], "optB88-vdW": [-15.6, -9.3, -4.9], "RPBE": [8.6, 10.7, 12.1], "range": [25.0, 20.7, 17.6], "range_without_RPBE": [2.5, 2.1, 1.8]}}, "in_rev-vdW-DF2": {"bonded": "Al to 3 Al; O to 1 Al; N to 1 Al (×2)", "bonds_to_the_slab_Å": {"Al1–Al(s)": [2.49, 3.08, 3.15], "O8–Al(s)": [1.92], "N12–Al(s)": [2.22], "N25–Al(s)": [2.04]}, "own_bonds_Å": {"C2–C6": 1.52, "Al1–O8": 1.93, "C6–O8": 1.46, "C6–C9": 1.53, "C9–N12": 1.5, "N12–C13": 1.49, "N12–C17": 1.49, "Al1–N25": 2.0, "C21–N25": 1.49, "N25–C26": 1.48, "Al1–N34": 1.83, "C30–N34": 1.45, "N34–C35": 1.45}, "bader_charge_e": "not given, as its basins were doubtful", "work_function_eV": {"clean": 4.24, "with_it": 3.14}, "largest_move_of_a_slab_atom_Å": 0.22, "wavenumbers_cm-1": "55 71 79 84 89 95 111 118 144 159 173 184 192 200 208 216 220 223 232 247 255 268 280 288 297 313 323 339 350 359 386 403 452 475 482 492 513 561 612 797 825 875 891 909 965 969 996 1009 1035 1055 1071 1072 1077 1080 1084 1121 1124 1135 1154 1157 1167 1192 1208 1247 1284 1307 1353 1363 1374 1377 1384 1393 1402 1403 1405 1407 1417 1418 1421 1421 1425 1428 1429 1432 1437 1438 1443 1443 1452 1469 2813 2821 2827 2844 2870 2881 2888 2895 2907 2923 2928 2931 2946 2947 2959 2962 2967 2968 2971 2992 2998 3000 3018 3037", "poses_and_their_eV_above_it_on_the_structures_mesh": [["Al to 3 Al; O to 1 Al; N to 1 Al (×2)", 0.0], ["Al to 4 Al; O to 1 Al; N to 1 Al (×2)", 0.04], ["Al to 4 Al; O to 1 Al; N to 1 Al (×2)", 0.21], ["Al to 4 Al; O to 1 Al; N to 1 Al (×2)", 0.32]], "structure_Å": "Al1 0.00 0.00 2.26; C2 -2.56 2.57 3.61; H3 -2.98 3.23 2.84; H4 -3.16 2.67 4.53; H5 -1.54 2.91 3.83; C6 -2.54 1.12 3.14; H7 -2.10 0.48 3.93; O8 -1.64 0.98 2.00; C9 -3.97 0.65 2.90; H10 -4.49 1.33 2.21; H11 -4.46 0.73 3.88; N12 -4.20 -0.75 2.39; C13 -3.27 -1.72 3.02; H14 -2.24 -1.53 2.70; H15 -3.56 -2.74 2.72; H16 -3.32 -1.64 4.12; C17 -5.57 -1.12 2.84; H18 -5.61 -1.10 3.94; H19 -6.30 -0.41 2.43; H20 -5.82 -2.12 2.48; C21 2.71 0.49 2.85; H22 2.81 -0.54 2.47; H23 2.51 0.44 3.94; H24 3.67 1.02 2.68; N25 1.60 1.19 2.15; C26 1.45 2.52 2.79; H27 2.35 3.15 2.63; H28 1.29 2.40 3.88; H29 0.59 3.06 2.37; C30 0.03 -0.04 5.20; H31 0.99 -0.21 5.73; H32 -0.08 1.05 5.07; H33 -0.78 -0.37 5.89; N34 -0.04 -0.73 3.93; C35 0.08 -2.17 4.11; H36 -0.73 -2.58 4.74; H37 1.04 -2.45 4.59; H38 0.04 -2.69 3.13; Al(s) -2.02 1.17 0.13; Al(s) -0.04 -1.02 -0.01; Al(s) 1.88 1.20 0.13; Al(s) -4.12 -0.89 0.18"}, "run_times": ["a search for a fragment's poses with the learned potential PET-MAD (164 atoms): 1,570 s on 16 vCPUs (AMD EPYC).", "relaxations with a learned potential, and not DFT (164 atoms): 29 s on one shared H100.", "rev-vdW-DF2 relaxation of a slab, 5 runs (126 to 164 atoms): 69 to 563 s each on 16 vCPUs (AMD EPYC, Intel Xeon).", "rev-vdW-DF2 single point on a slab, with a search for lower electronic states, 4 runs (126 to 164 atoms): 41 to 1,340 s each on 16 vCPUs (AMD EPYC, Intel Xeon).", "r²SCAN+rVV10 single point on a slab, with a search for lower electronic states, 2 runs (126 to 164 atoms): 311 to 439 s each on 16 vCPUs (Intel Xeon).", "optB88-vdW single point on a slab, with a search for lower electronic states, 2 runs (126 to 164 atoms): 259 to 502 s each on 16 vCPUs (Intel Xeon).", "RPBE single point on a slab, with a search for lower electronic states, 2 runs (126 to 164 atoms): 102 to 196 s each on 16 vCPUs (Intel Xeon).", "rev-vdW-DF2 force constants of an adsorbate by finite differences in the DFT code, 7 runs (164 atoms): 935 to 3,232 s each on 16 vCPUs (AMD EPYC, Intel Xeon)."]}